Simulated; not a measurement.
{"title": "V dissolved in Nb₄N₃", "series": ["Guests in Nb₄N₃, between the sites", "Guests in Nb₄N₃, on the Nb site", "V in conducting nitrides, between the sites", "V in conducting nitrides, on a metal's site"], "method": "Plane-wave PAW DFT in our DFT code, in a neutral periodic cell of the ideal crystal, of fixed size, at 0 K, with no zero-point energy or spin–orbit coupling. The learned potential PET-OMat-S 1.0 proposed starting structures, and gives none of the values. r²SCAN relaxed them with quicker settings: a 2×2×2 k-mesh, a smearing of 0.2 eV, coarser grids, larger cores for a host's late metals, and plane waves that fade out around 390 eV. r²SCAN's energies are single points at those structures, on a 6×6×6 mesh (interpolated from a coarser one) with that cutoff at 510 eV and a search for lower electronic and magnetic states, and are extrapolated from a smearing of 0.1 eV to none. PBEsol, RPBE and optB86b-vdW gave single points on the coarse mesh, with spin only where r²SCAN has moments and with those structures stretched to each one's own lattice, and take r²SCAN's correction for the mesh.", "definitions": "A solution energy is that of putting one guest atom in the crystal, and is positive where that costs energy. The guest comes from body-centred cubic V. A removed host atom goes to a reservoir at either of two limits. Each is where the host meets that pure element (body-centred cubic Nb; N₂ gas) or, if that comes first, where the other element's vacancies cost nothing. Each method has its own limits, which are named as in r²SCAN. These are outer bounds, which ignore antisites, the host's other compounds and any that the guest would form. A relaxation volume is by how much the defect would swell the crystal at a fixed shape (which the bulk modulus also assumes), from the cell's pressure. The strain energy is roughly what that swelling would take off the solution energy, and hasn't been taken off. A route's highest saddle includes the making of any vacancy, and so is its activation energy in equilibrium, along its easiest direction. Routes and sites that aren't listed aren't compared, and may be lower.", "known_errors": "These solution energies haven't been checked against measurements. Interstitials' barriers in compounds haven't been checked against measurements. In compounds, activation energies were on average 51% off the measured ones, and 9 of 10 were too high. That misses our mark for the values. In tests, a final mesh 1.6 times as dense moved 9 solution energies by 0.03 eV on average (0.9% of their size, and 0.06 eV at most). Cells of twice the size moved 15 solution energies by 0.05 eV on average (1.4% of their size, and 0.19 eV at most). VASP in our DFT code's place moved 9 solution energies by 0.01 eV on average (0.3% of their size, and 0.03 eV at most).", "host": {"name": "Nb₄N₃", "structure": "Nb₄N₃ type, which is rock salt with ordered vacancies on a quarter of the nitrogen sites", "space_group": "I4/mmm (139)", "r²SCAN lattice constants, Å": [4.396, 4.396, 8.615], "r²SCAN bulk modulus, GPa": 299, "supercell": "112 sites, at least 12.31 Å from their images", "formation energy, eV per atom": {"r²SCAN": -1.13, "PBEsol": -1.17, "RPBE": -0.84, "optB86b-vdW": -1.16}, "r²SCAN mean Bader charges, e": {"Nb": 1.36, "N": -1.82}, "r²SCAN chemical potentials, in eV from the pure elements'": {"Nb-rich (where N vacancies cost nothing)": {"Nb": -0.1, "N": -2.51}, "N-rich (where Nb vacancies cost nothing)": {"Nb": -1.73, "N": -0.34}}}, "sites": {"on the Nb site": {"solution energy, eV": {"against pure Nb": {"r²SCAN": 0.13, "PBEsol": 0.31, "RPBE": 0.24, "optB86b-vdW": 0.28}, "Nb-rich (where N vacancies cost nothing)": {"r²SCAN": 0.03, "PBEsol": 0.3, "RPBE": 0.17, "optB86b-vdW": 0.27}, "N-rich (where Nb vacancies cost nothing)": {"r²SCAN": -1.6, "PBEsol": -1.74, "RPBE": -1.21, "optB86b-vdW": -1.75}}, "agreement": "r²SCAN, PBEsol, RPBE and optB86b-vdW put its value against pure Nb from 0.13 to 0.31 eV, a spread of 138% of r²SCAN's value.", "in r²SCAN": {"guest's nearest atoms' distances, Å": {"N": [2.14, 2.15, 2.15, 2.15, 2.15]}, "guest's Bader charge, e": 1.34, "guest's Bader volume, Å³": 9.7, "guest's moment, μB": 1.57, "relaxation volume, Å³": -2.7, "guest's moment in the other methods, μB": {"PBEsol": 0.0, "RPBE": 0.56, "optB86b-vdW": 0.0}, "those distances in the perfect crystal, Å": {"N": [2.2, 2.2, 2.2, 2.2, 2.23]}, "guest's distance from the site, Å": 0.08, "largest move of a host atom, Å": 0.05, "strain energy of the fixed cell, eV": 0.01, "atoms around the guest (x y z from it, Å)": "N 0.00 0.00 2.14; N -2.15 0.00 0.00; N 0.00 -2.15 0.00; N 0.00 2.15 0.00; N 2.15 0.00 0.00; Nb 0.00 2.19 2.14; Nb -2.19 0.00 2.14; Nb 2.19 0.00 2.14; Nb 0.00 -2.19 2.15; Nb 0.00 2.20 -2.14; Nb -2.20 0.00 -2.14; Nb 2.20 0.00 -2.14; Nb 0.00 -2.20 -2.14; Nb -2.19 2.19 0.07; Nb -2.19 -2.19 0.07; Nb 2.19 -2.19 0.07; Nb 2.19 2.19 0.07", "each Wyckoff site's energy over the lowest, with the quicker settings, eV": [["4c", 0.14], ["4e", 0.0]]}}, "added, as an interstitial": {"solution energy, eV": {"r²SCAN": 5.18, "PBEsol": 5.01, "RPBE": 4.99, "optB86b-vdW": 4.93}, "agreement": "r²SCAN, PBEsol, RPBE and optB86b-vdW put it from 4.93 to 5.18 eV, a spread of 5% of r²SCAN's value.", "in r²SCAN": {"form": "The guest lies off the sites, 1.75 Å from the nearest.", "guest's nearest atoms' distances, Å": {"N": [2.17, 2.17, 2.2], "Nb": [2.25, 2.25, 2.29, 2.76, 2.81]}, "guest's Bader charge, e": 0.51, "guest's Bader volume, Å³": 9.9, "guest's moment, μB": 0.0, "relaxation volume, Å³": 13.9, "atoms around the guest (x y z from it, Å)": "N -1.46 -0.61 1.49; N 0.61 1.46 1.49; N -1.50 1.50 -0.55; Nb -1.97 -0.78 -0.76; Nb 0.78 1.97 -0.76; Nb 0.88 -0.88 1.93; Nb 0.56 -0.56 -2.64; Nb -1.58 1.58 1.70; Nb 0.57 -2.73 -0.55; Nb 2.73 -0.57 -0.55; N -1.67 -0.65 -2.81; N 0.65 1.67 -2.81; N -1.64 -2.87 -0.56; N 2.87 1.64 -0.56; N 0.61 -2.92 1.61; N 2.92 -0.61 1.61", "strain energy of the fixed cell, eV": 0.13}}}, "compared": {"Nb-rich (where N vacancies cost nothing)": {"lowest of these sites": {"r²SCAN": "Nb site", "PBEsol": "Nb site", "RPBE": "Nb site", "optB86b-vdW": "Nb site"}, "each route's highest saddle over the guest on its lowest site, eV": {"as an interstitial": {"r²SCAN": 7.7, "PBEsol": 7.53, "RPBE": 7.28, "optB86b-vdW": 7.34}, "by Nb vacancies": {"r²SCAN": 4.95, "PBEsol": 5.38, "RPBE": 4.42, "optB86b-vdW": 5.17}}, "lowest of these routes": {"r²SCAN": "by Nb vacancies", "PBEsol": "by Nb vacancies", "RPBE": "by Nb vacancies", "optB86b-vdW": "by Nb vacancies"}}, "N-rich (where Nb vacancies cost nothing)": {"lowest of these sites": {"r²SCAN": "Nb site", "PBEsol": "Nb site", "RPBE": "Nb site", "optB86b-vdW": "Nb site"}, "each route's highest saddle over the guest on its lowest site, or in a pair with a vacancy where that lies lower, eV": {"as an interstitial": {"r²SCAN": 9.37, "PBEsol": 9.56, "RPBE": 8.65, "optB86b-vdW": 9.35}, "by Nb vacancies": {"r²SCAN": 3.36, "PBEsol": 3.35, "RPBE": 3.05, "optB86b-vdW": 3.16}}, "such a pair's depth under the lowest site, with its vacancy paid for and with no clusters, eV": {"on Nb sites": {"r²SCAN": 0.05, "PBEsol": -0.18, "RPBE": -0.02, "optB86b-vdW": -0.06}}, "lowest of these routes": {"r²SCAN": "by Nb vacancies", "PBEsol": "by Nb vacancies", "RPBE": "by Nb vacancies", "optB86b-vdW": "by Nb vacancies"}}}, "run_times": ["r²SCAN relaxation of the perfect supercell, in our DFT code (112 atoms): 61 s on 16 vCPUs (AMD EPYC).", "r²SCAN single points at the full cutoff, on the fine mesh with a search for lower electronic states, and on the coarse mesh, in our DFT code (112 atoms): 877 s on 16 vCPUs (AMD EPYC).", "single points in PBEsol, RPBE, optB86b-vdW, in our DFT code (112 atoms): 143 s on 8 vCPUs (AMD EPYC).", "relaxations of a reference crystal or molecule in each functional, in our DFT code, 8 runs (1 to 7 atoms): 7 to 106 s each on 8 vCPUs (AMD EPYC).", "a search for single sites' forms with the learned potential PET-OMat-S 1.0, which only proposes structures (112 atoms): 90 s on 4 vCPUs (Intel Xeon).", "r²SCAN relaxations of one site, in our DFT code (112 atoms): 778 s on 8 vCPUs (AMD EPYC 9755).", "r²SCAN single points at the full cutoff, on the fine mesh with a search for lower electronic states, and on the coarse mesh, in our DFT code, 4 runs (112 to 113 atoms): 30 to 53 s each on one H100.", "single points in PBEsol, RPBE, optB86b-vdW, in our DFT code, 2 runs (112 to 113 atoms): 28 to 30 s each on one H100.", "a search for forms and paths with the learned potential PET-OMat-S 1.0, which only proposes structures, 2 runs (113 atoms): 1,277 to 1,809 s each on 8 vCPUs (AMD EPYC).", "a stretch of the search for the lowest path, which is many r²SCAN relaxations and elastic bands, in our DFT code (113 atoms): 590 s on one H100."]}